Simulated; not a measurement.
{"material": "amorphous SiO₂/largely crystalline HfO₂ with an oxide layer of Te", "family": "dipole layers between amorphous silica and largely crystalline hafnia", "design": {"dopant": "Te", "codopant": null, "share": 50}, "added_cations_1e14_per_cm2": {"Te": 7.26}, "method": "Learned potentials made this structure. NEP89 quenched the two films, and PET-MAD relaxed them, and then, with every mass set to 25 u, melted the middle of the stack at 5000 K, held it at 3200 K for 4.5 ps, cooled it to 1400 K in 9 ps and then to 100 K, and relaxed it. r²SCAN at 500 eV (PAW, Γ point, dipole correction) then relaxed it for up to 12 steps, towards 0.12 eV/Å. Atoms tagged 0 stayed where the potentials put them, and those tagged 2 moved as one body. The undoped stacks' and crystalline oxides' values were calculated beforehand in the DFT code, with the same PAW files. A threshold shift is the vacuum step of a blank, which is the same stack with a layer of HfO₂, less this stack's.", "check_against_measurements": "This method missed its check: for six elements, differences between mean shifts were 0.32 V off, where 0.25 was allowed and predicting no change gives 0.44. That supports a large change's direction, and not its size. The other quantities are unchecked. No measured shift was compared for Te.", "limits": "There is no silicon channel, gate metal or fixed charge, and the layer was put at the interface by hand. The potentials have no explicit long-range electrostatics. PET-MAD's energies favour large dipoles more than r²SCAN's do, so it probably exaggerates differences between layers. The slab's free faces can set its gap. The melt's height is fixed by an assumed volume for each oxide, which the added thickness mostly repeats.", "note": "This is one small glass. Its step scatters from glass to glass by 0.6 to 1.2 V, depending on the layer, so only the mean of many is a prediction. A state's shares are as the DFT code divides it among the atoms, and another division would give other shares.", "zero_of_the_shifts": "The blank only adds HfO₂ to HfO₂, which should shift nothing, yet its vacuum step lies 0.26 ± 0.05 V from that of the stack with no layer, for an unknown cause. So the zero of these shifts is unsure by about that much, and those from the blank were mostly more negative than the measured ones.", "threshold_shift_of_all_cells_V": {"mean": -0.907, "standard_error": 0.072, "cells": 128, "mean_from_the_stack_with_no_layer": -0.642}, "r2SCAN": {"vacuum_step_hafnia_less_silica_eV": -0.116, "slab_gap_eV": 3.216, "highest_filled_state_shares": {"Si": 0.0, "O": 0.95, "Hf": 0.05, "Te": 0.0}, "lowest_empty_state_shares": {"Si": 0.02, "O": 0.44, "Hf": 0.01, "Te": 0.52}, "threshold_shift_V": -1.357, "largest_force_left_eV_per_angstrom": 0.484, "dopants": {"Te": {"effective_coordination_number": 3.09, "oxygen_bond_angstrom": 1.911, "share_of_its_oxygens_on_Si": 0.43, "share_of_its_oxygens_on_Hf": 0.35}}, "Si_O_Si_bridges": 43, "oxygens_on_one_Si": 10, "O_O_bonds": 0}, "structure_from_the_learned_potentials": {"cell_angstrom": [10.5, 10.5, 30.0], "elements": "Si Si O O O O O Si O O Si O O O Si O O O Si O O Si Si O O O O Si O O O O Si O Si O Si O Si O O O O O Si O Si Si Si O O Si Si O O O O O O Si O O O O O Si O Si Si O Si O O O O Hf O Hf Hf Hf O O O O O O Hf Hf Hf O O O Hf Hf Hf O O O O O Hf O O O O Hf Hf O O Hf O Hf O O O Hf Hf O O O Hf Hf O O Hf O Hf Hf O Hf O Hf O O O O O O O O O O O O O Te O Te O O O O O O Te O O O Te O Te O O O Te O Te Te", "tags": "000111010100000011001001000110110001111011011111100000000101101100010110222122122112112112122112112122221111222212121212121111222122111111112222111111111111111111111111", "positions_angstrom": [[7.484, 8.54, 6.225], [7.099, 0.85, 6.214], [1.597, 6.34, 5.883], [9.171, 9.856, 14.37], [5.416, 4.492, 12.089], [8.324, 10.22, 11.734], [4.735, 9.194, 8.892], [2.566, 7.465, 11.202], [6.748, 2.186, 5.347], [0.364, 0.422, 10.936], [2.865, 2.581, 6.35], [6.34, 3.605, 7.458], [8.898, 7.745, 6.272], [1.711, 3.65, 5.914], [1.023, 4.974, 6.524], [5.766, 0.5, 7.114], [3.88, 6.528, 11.369], [8.058, 4.654, 11.844], [5.43, 6.338, 5.989], [4.28, 2.982, 5.71], [6.78, 2.57, 10.864], [6.027, 9.98, 8.364], [9.657, 0.68, 8.044], [9.828, 2.706, 11.318], [5.428, 6.012, 7.604], [2.886, 7.628, 7.84], [1.308, 4.886, 8.127], [3.946, 4.911, 11.549], [1.538, 6.552, 10.374], [9.919, 5.189, 6.333], [6.546, 0.286, 9.67], [8.302, 3.332, 14.498], [6.574, 5.019, 8.241], [10.076, 2.051, 8.838], [5.82, 3.424, 5.917], [1.816, 2.427, 10.268], [5.806, 1.3, 10.686], [2.867, 4.438, 12.671], [9.858, 3.884, 14.577], [6.456, 7.503, 5.559], [4.357, 1.693, 10.069], [10.111, 5.035, 10.275], [7.07, 8.876, 7.773], [10.107, 5.156, 15.485], [6.695, 4.143, 11.176], [6.458, 4.944, 9.809], [9.614, 4.27, 11.618], [5.704, 0.158, 13.668], [9.65, 9.846, 10.744], [3.097, 2.569, 7.95], [2.08, 8.963, 5.754], [1.762, 10.338, 6.584], [2.645, 7.499, 6.235], [8.332, 1.097, 7.234], [2.472, 10.2, 8.028], [7.482, 9.965, 5.414], [10.321, 6.966, 8.283], [2.689, 8.796, 10.286], [4.007, 6.961, 5.546], [0.589, 5.868, 9.265], [5.504, 0.704, 12.157], [2.395, 1.121, 5.829], [9.35, 10.0, 9.151], [3.646, 4.204, 10.113], [0.201, 0.15, 6.914], [9.241, 6.435, 7.162], [7.943, 5.784, 7.854], [0.298, 1.934, 10.309], [3.154, 8.936, 8.762], [9.96, 8.451, 11.485], [3.228, 2.735, 9.544], [5.884, 4.93, 5.261], [5.554, 4.17, 22.722], [5.556, 7.671, 22.716], [8.082, 0.677, 22.917], [0.132, 7.644, 20.58], [8.079, 7.675, 22.913], [4.298, 0.671, 24.3], [5.286, 0.69, 20.579], [9.547, 4.173, 24.312], [2.828, 7.668, 22.907], [10.017, 7.734, 15.893], [4.179, 6.008, 20.741], [0.307, 0.684, 22.718], [1.452, 5.898, 21.072], [2.873, 2.333, 14.516], [4.299, 4.169, 24.305], [7.973, 2.406, 19.334], [2.671, 9.561, 19.328], [5.588, 2.423, 24.679], [9.416, 5.942, 20.813], [0.303, 4.171, 22.728], [9.548, 7.674, 24.3], [7.935, 5.842, 19.381], [0.033, 4.155, 20.611], [3.148, 2.417, 24.734], [1.438, 9.488, 21.043], [9.405, 2.395, 20.842], [0.339, 9.426, 24.663], [2.729, 6.215, 17.13], [1.716, 9.422, 23.195], [0.305, 7.67, 22.718], [2.832, 0.674, 22.909], [3.149, 9.419, 24.721], [2.334, 8.162, 12.683], [0.038, 0.669, 20.557], [5.294, 4.172, 20.579], [6.708, 2.418, 21.023], [8.398, 5.929, 24.733], [9.551, 0.675, 24.303], [5.558, 0.681, 22.72], [1.712, 2.421, 23.208], [1.637, 7.684, 19.23], [5.587, 9.422, 24.667], [1.397, 0.676, 19.037], [6.964, 5.923, 23.205], [2.725, 2.472, 19.337], [8.079, 4.174, 22.925], [7.818, 2.199, 17.067], [3.149, 5.924, 24.731], [5.417, 7.686, 20.6], [6.966, 9.426, 23.204], [1.452, 2.414, 21.009], [9.424, 9.344, 20.688], [7.934, 9.492, 19.297], [4.171, 2.442, 20.851], [4.296, 7.668, 24.295], [1.711, 5.918, 23.208], [8.4, 9.424, 24.731], [2.693, 5.834, 19.351], [0.338, 5.926, 24.679], [6.964, 2.425, 23.21], [4.181, 9.363, 20.705], [9.18, 0.69, 18.989], [6.865, 7.671, 19.186], [6.706, 9.433, 21.058], [6.68, 5.904, 21.072], [6.679, 0.636, 19.134], [2.452, 2.768, 17.133], [6.681, 4.168, 19.113], [8.4, 2.424, 24.739], [5.587, 5.922, 24.672], [0.34, 2.421, 24.682], [2.828, 4.17, 22.922], [8.171, 5.872, 17.235], [6.848, 2.897, 15.692], [1.424, 10.316, 14.238], [3.848, 7.698, 16.876], [1.408, 4.236, 19.142], [9.189, 4.126, 19.044], [4.21, 7.647, 18.755], [7.999, 9.359, 17.086], [3.895, 0.75, 19.028], [0.237, 2.606, 15.112], [10.001, 6.207, 17.166], [9.448, 7.521, 18.798], [10.292, 4.431, 13.087], [4.66, 4.634, 14.945], [8.382, 8.747, 12.988], [4.198, 10.11, 14.098], [2.628, 10.102, 12.91], [6.317, 1.27, 14.699], [2.753, 9.194, 17.176], [3.916, 4.16, 19.038], [9.613, 9.569, 16.252], [6.616, 9.318, 13.644], [2.919, 4.346, 14.633], [1.71, 1.599, 15.905]]}, "structure_after_r2SCAN": {"cell_angstrom": [10.5, 10.5, 30.0], "elements": "Si Si O O O O O Si O O Si O O O Si O O O Si O O Si Si O O O O Si O O O O Si O Si O Si O Si O O O O O Si O Si Si Si O O Si Si O O O O O O Si O O O O O Si O Si Si O Si O O O O Hf O Hf Hf Hf O O O O O O Hf Hf Hf O O O Hf Hf Hf O O O O O Hf O O O O Hf Hf O O Hf O Hf O O O Hf Hf O O O Hf Hf O O Hf O Hf Hf O Hf O Hf O O O O O O O O O O O O O Te O Te O O O O O O Te O O O Te O Te O O O Te O Te Te", "tags": "000111010100000011001001000110110001111011011111100000000101101100010110222122122112112112122112112122221111222212121212121111222122111111112222111111111111111111111111", "positions_angstrom": [[7.484, 8.54, 6.225], [7.099, 0.85, 6.214], [1.597, 6.34, 5.883], [9.049, 9.845, 14.281], [5.381, 4.479, 12.12], [8.297, 10.158, 11.651], [4.735, 9.194, 8.892], [2.553, 7.439, 11.206], [6.748, 2.186, 5.347], [0.334, 0.446, 10.93], [2.865, 2.581, 6.35], [6.34, 3.605, 7.458], [8.898, 7.745, 6.272], [1.711, 3.65, 5.914], [1.023, 4.974, 6.524], [5.766, 0.5, 7.114], [3.868, 6.513, 11.396], [8.012, 4.697, 11.752], [5.43, 6.338, 5.989], [4.28, 2.982, 5.71], [6.731, 2.553, 10.915], [6.027, 9.98, 8.364], [9.657, 0.68, 8.044], [9.839, 2.763, 11.318], [5.428, 6.012, 7.604], [2.886, 7.628, 7.84], [1.308, 4.886, 8.127], [3.899, 4.894, 11.584], [1.559, 6.511, 10.358], [9.919, 5.189, 6.333], [6.564, 0.314, 9.629], [8.09, 3.353, 14.213], [6.574, 5.019, 8.241], [10.076, 2.051, 8.838], [5.82, 3.424, 5.917], [1.808, 2.434, 10.256], [5.779, 1.283, 10.652], [2.79, 4.425, 12.655], [9.647, 3.813, 14.427], [6.456, 7.503, 5.559], [4.347, 1.687, 10.013], [10.077, 5.06, 10.227], [7.07, 8.876, 7.773], [9.912, 4.887, 15.584], [6.638, 4.136, 11.175], [6.388, 4.911, 9.794], [9.569, 4.327, 11.575], [5.624, 0.003, 13.537], [9.655, 9.821, 10.728], [3.097, 2.569, 7.95], [2.08, 8.963, 5.754], [1.762, 10.338, 6.584], [2.645, 7.499, 6.235], [8.332, 1.097, 7.234], [2.472, 10.2, 8.028], [7.482, 9.965, 5.414], [10.321, 6.966, 8.283], [2.682, 8.762, 10.273], [4.007, 6.961, 5.546], [0.589, 5.871, 9.255], [5.402, 0.583, 12.043], [2.395, 1.121, 5.829], [9.374, 9.988, 9.123], [3.644, 4.202, 10.123], [0.201, 0.15, 6.914], [9.241, 6.435, 7.162], [7.943, 5.784, 7.854], [0.286, 1.95, 10.318], [3.154, 8.936, 8.762], [10.04, 8.441, 11.428], [3.219, 2.746, 9.544], [5.884, 4.93, 5.261], [5.05, 4.3, 22.285], [5.052, 7.801, 22.278], [7.578, 0.807, 22.479], [-0.307, 7.895, 20.142], [7.575, 7.805, 22.476], [3.794, 0.8, 23.862], [4.811, 0.803, 20.146], [9.043, 4.303, 23.874], [2.324, 7.797, 22.469], [9.655, 7.67, 15.519], [3.693, 6.144, 20.328], [-0.197, 0.813, 22.281], [0.933, 6.015, 20.64], [2.651, 2.224, 14.312], [3.795, 4.298, 23.868], [7.499, 2.479, 18.939], [2.222, 9.707, 18.887], [5.083, 2.552, 24.242], [8.966, 6.244, 20.025], [-0.201, 4.301, 22.291], [9.044, 7.804, 23.863], [7.325, 5.823, 18.885], [-0.45, 4.299, 20.16], [2.644, 2.546, 24.297], [0.966, 9.644, 20.596], [8.921, 2.523, 20.439], [-0.165, 9.555, 24.225], [2.236, 6.341, 16.723], [1.212, 9.551, 22.758], [-0.199, 7.799, 22.28], [2.328, 0.804, 22.472], [2.645, 9.548, 24.283], [2.306, 8.168, 12.659], [-0.437, 0.815, 20.15], [4.776, 4.268, 20.173], [6.199, 2.543, 20.599], [7.894, 6.059, 24.296], [9.047, 0.805, 23.866], [5.054, 0.811, 22.283], [1.208, 2.551, 22.771], [1.252, 7.818, 18.847], [5.083, 9.552, 24.23], [0.933, 0.812, 18.601], [6.46, 6.053, 22.768], [2.246, 2.592, 18.917], [7.575, 4.304, 22.488], [7.518, 2.377, 16.75], [2.645, 6.054, 24.294], [4.97, 7.803, 20.166], [6.462, 9.555, 22.766], [0.948, 2.566, 20.568], [8.914, 9.5, 20.372], [7.48, 9.62, 18.885], [3.664, 2.543, 20.433], [3.792, 7.798, 23.858], [1.207, 6.048, 22.77], [7.896, 9.554, 24.294], [2.21, 5.952, 18.959], [-0.166, 6.055, 24.242], [6.459, 2.555, 22.773], [3.703, 9.463, 20.248], [8.728, 0.801, 18.593], [6.501, 7.756, 18.786], [6.2, 9.553, 20.615], [6.19, 5.978, 20.629], [6.204, 0.759, 18.701], [2.066, 2.854, 16.726], [6.124, 4.219, 18.643], [7.896, 2.553, 24.302], [5.083, 6.052, 24.234], [-0.165, 2.55, 24.245], [2.324, 4.3, 22.485], [7.827, 6.146, 16.885], [6.568, 2.885, 15.298], [1.316, 10.327, 14.023], [3.397, 7.782, 16.448], [0.902, 4.36, 18.69], [8.66, 4.206, 18.643], [3.833, 7.728, 18.286], [7.519, 9.569, 16.663], [3.435, 0.88, 18.583], [-0.022, 2.444, 14.732], [9.676, 6.296, 16.873], [9.263, 8.326, 18.107], [10.173, 4.572, 13.061], [4.35, 4.544, 15.038], [8.363, 8.72, 12.95], [4.098, 10.026, 13.98], [2.582, 10.106, 12.761], [6.244, 1.15, 14.502], [2.338, 9.29, 16.76], [3.411, 4.288, 18.642], [9.308, 9.467, 16.281], [6.512, 9.165, 13.47], [2.641, 4.222, 14.63], [1.402, 1.482, 15.62]]}, "run_times": ["melt and quench of 2 cells with the learned potential PET-MAD, 64 runs (168 atoms): 2,813 to 6,024 s each on 4 vCPUs (AMD EPYC, Intel Xeon).", "r²SCAN relaxation, 128 runs (168 atoms): 122 to 810 s each on 16 vCPUs (AMD EPYC, Intel Xeon).", "HSE06 single point, 4 runs (168 atoms): 427 to 714 s each on 16 vCPUs (AMD EPYC, Intel Xeon)."]}